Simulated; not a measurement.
{"formula": "La5CO4", "space_group": "I4/m", "property": "electric field gradients and quadrupole couplings", "method": {"name": "r²SCAN", "program": "dft", "known_error": "In our tests on 74 crystals, 83 quadrupole couplings of various elements lay typically 10% from the measured ones, and within 25% four times in five, though small ones can be far off."}, "notes": ["The gradients are for atoms at rest. Vzz is the tensor's principal value of largest size. A coupling is the size of eQVzz/h, for the isotope's tabulated quadrupole moment Q (Stone, IAEA, INDC(NDS)-0833, 2021). A site's number counts its element's sites in the structure's order."], "caution": "Some of these results are doubtful; see the notes after them.", "structure": {"cell": {"a": 8.257, "c": 5.234}, "sites": [["La", "2a", 0, 0, 0], ["La", "8h", 0.2004, 0.4007, 0], ["C", "2b", 0, 0, 0.5], ["O", "8h", 0.1068, 0.7015, 0]], "relaxed_in": "r²SCAN", "starting_structure": "a guess, made by putting other elements into another crystal's structure, and relaxing or resizing it with learned potentials"}, "values": {"sites": {"La1": {"Vzz_1e21_V_per_m2": -23.1, "asymmetry": 0.0, "Vzz_axis": "along c (towards a neighbouring C)", "isotope": "139La", "quadrupole_coupling_size_MHz": 115, "highest_NQR_line_MHz": 24.6}, "La2": {"Vzz_1e21_V_per_m2": -7.12, "asymmetry": 0.56, "Vzz_axis": "at right angles to c (along its bonds to C and O)", "isotope": "139La", "quadrupole_coupling_size_MHz": 35.5, "highest_NQR_line_MHz": 7.35}, "C": {"Vzz_1e21_V_per_m2": 0.55, "asymmetry": 0.0}, "O": {"Vzz_1e21_V_per_m2": 0.39, "asymmetry": 0.61, "isotope": "17O", "quadrupole_coupling_size_MHz": 0.241, "highest_NQR_line_MHz": 0.068}}}, "ground_state": {"method": "r²SCAN", "program": "dft", "energy_above_hull_meV_per_atom": 3, "magnetic_order": "none"}, "notes_on_the_results": {"notes": ["At C and O, a coarser mesh of k-points may change the gradient by up to a quarter, or by 0.04 × 10²¹ V/m² where it is small.", "The remaining notes are on the crystal's structure and ground state.", "Learned potentials relaxed some other structures of this formula and put them higher, and DFT didn't calculate them, so one may still be lower."]}, "run_times": {"this_property": ["r²SCAN single point with electric field gradients, 2 runs (10 atoms): 11 s (1,215 k-points) and 20 s (2,592 k-points) on 16 vCPUs (AMD EPYC)."]}}